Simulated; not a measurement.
{"formula": "ZnP2O6", "space_group": "C2/c", "property": "surface energy and band edges", "of": {"face": "(1 1 0)", "termination": "O, with P at 1.39 Å beneath it as cut"}, "method": {"name": "r²SCAN on a slab, with HSE06 for the band edges that are marked so", "program": "dft", "known_error": "In our tests on ten faces, ionisation energies were on average 0.4 eV off in HSE06 and 0.8 in r²SCAN, and up to 1.1 and 1.7 too low (MgO), and seven faces' affinities 0.3 and 0.4 eV off on average, and up to 0.9 and 1.2; the surface energy is untested."}, "notes": ["The band edges are the crystal's own, and leave out the face's states in the gap.", "The cut isn't flat, but goes round some atoms.", "The cut breaks 6.3 Zn–O (2.01 Å) bonds per nm², for the two new faces together.", "The slab is bare and stoichiometric. A learned potential (PET-OMat) chose its cut and starting positions, from which r²SCAN relaxed it, with its middle held. A reconstruction may have been missed.", "The remaining notes are on the crystal's structure and ground state.", "The gap in r²SCAN is typically 20 to 30% too narrow, by our tests."], "structure": {"cell": {"a": 9.752, "b": 8.874, "c": 4.982, "beta": 108.44}, "sites": [["Zn", "4e", 0, 0.117, 0.25], ["P", "8f", 0.2132, 0.4101, 0.241], ["O", "8f", 0.125, 0.0734, 0.6578], ["O", "8f", 0.148, 0.494, 0.4584], ["O", "8f", 0.1495, 0.2571, 0.191]], "relaxed_in": "r²SCAN", "starting_structure": "a measured one from the Crystallography Open Database", "slab": {"atoms": 54, "thickness_A": 19.2, "surface_cell": {"a": 4.98, "b": 6.59, "gamma": 76.5}}}, "values": {"surface_energy_J_per_m2": 0.63, "ionisation_energy_eV": 10.48, "electron_affinity_eV": 4.77, "ionisation_energy_hse06_eV": 11.5, "electron_affinity_hse06_eV": 4.41, "gap_at_face_eV": 4.68, "filled_surface_states_above_valence_top_eV": 1.04, "tensile_surface_stress_averaged_over_directions_N_per_m": 0.8, "outer_atoms_move_out_from_slab_middle_A": {"O": 0.04}}, "ground_state": {"method": "r²SCAN", "program": "dft", "energy_above_hull_meV_per_atom": 0, "magnetic_order": "none"}, "notes_on_the_results": {"notes": ["Another cut of this face gives 0.55 J/m²."]}, "run_times": {"this_property": ["The learned potential PET-OMat, first guess at the structure, which DFT may not use (18 atoms): 11 s on 4 vCPUs (AMD EPYC).", "The learned potential PET-OMat, screening and relaxations of candidate slabs, 3 runs (at most 128 atoms): from 1.9 min (1 face) to 6.3 min (13 faces) on 16 vCPUs, summing to 12 min.", "r²SCAN relaxation in a fixed cell, 10 runs (cell with vacuum): from 17 s (36 atoms, 12 k-points, 8 steps) to 65 s (90 atoms, 8 k-points, 7 steps) on 16 vCPUs (AMD EPYC), summing to 5.8 min.", "r²SCAN single point, 12 runs (cell with vacuum): from 12 s (36 atoms, 20 k-points) to 49 s (90 atoms, 15 k-points) on 16 vCPUs (AMD EPYC), summing to 4.5 min.", "r²SCAN single point, 6 runs: from 13 s (18 atoms, 80 k-points) to 34 s (54 atoms, 6 k-points, cell with vacuum) on 4 vCPUs (AMD EPYC), summing to 2.5 min.", "r²SCAN single point with band energies, 5 runs (cell with vacuum): from 56 s (54 atoms, 20 k-points, bands at 29 k-points) to 92 s (90 atoms, 15 k-points, bands at 22 k-points) on 16 vCPUs (AMD EPYC), summing to 5.5 min.", "r²SCAN single point with band energies, 2 runs (18 atoms, bands at 1 k-point): 8 s (30 k-points) and 9 s (45 k-points) on 4 vCPUs (AMD EPYC).", "HSE06 single point with band energies (18 atoms, 30 k-points, bands at 3 k-points): 19 s on 16 vCPUs (AMD EPYC).", "HSE06 single point, 5 runs (6 k-points, cell with vacuum): from 2.7 min (36 atoms) to 13 min (54 atoms) on 16 vCPUs (AMD EPYC), summing to 36 min.", "Together these used 17 vCPU-hours.", "These runs were for 5 cuts of its faces together."]}}